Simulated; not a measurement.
{"formula": "BaBr2·2H2O", "space_group": "C2/c", "property": "relaxed structure and formation energy", "method": {"name": "r²SCAN", "program": "dft", "known_error": "On oxides and halides in our tests, it missed measured formation enthalpies by 0.07 eV per atom and volumes by 1% on average. Its competing phases and elements may have used one too. Put on one zero, their energies agreed within 0.13 meV per atom in nine of ten, but about one magnetic run in fifty ended in another state."}, "notes": ["A learned potential took the relaxation's first steps, and DFT finished it. No distortion of lower symmetry was looked for, except any that an order of spins or orbitals brings, so the crystal may be unstable against one.", "The hull is built from a list of measured and predicted phases of these elements, in the same method. Most of those were relaxed by a learned potential and then loosely by DFT, which in a few left the potential's cell as it was.", "The formation energy leaves out zero-point energy, which matters with so much hydrogen.", "A label such as H1 counts that element's sites, in the structure's order.", "The formation energy is relative to bcc Ba, O₂ molecules, H₂ molecules and solid Br₂.", "Our list of phases has no other structure of this formula, so none was compared.", "The gap in r²SCAN is typically 20 to 30% too narrow, by our tests."], "structure": {"cell": {"a": 10.496, "b": 7.165, "c": 8.381, "beta": 113.53}, "sites": [["Ba", "4e", 0, 0.1023, 0.25], ["O", "8f", 0.0073, 0.2387, 0.9408], ["H", "8f", 0.073, 0.3136, 0.6306], ["H", "8f", 0.0869, 0.3154, 0.95], ["Br", "8f", 0.2172, 0.4758, 0.3519]], "relaxed_in": "r²SCAN", "before_relaxation": {"source": "a calculated one from the Materials Project", "space_group": "C2/c", "cell": {"a": 10.579, "b": 7.268, "c": 8.492, "beta": 113.62}, "sites": [["Ba", "4e", 0, 0.1009, 0.25], ["O", "8f", 0.0093, 0.2392, 0.9427], ["H", "8f", 0.0714, 0.314, 0.628], ["H", "8f", 0.0899, 0.3159, 0.9547], ["Br", "8f", 0.216, 0.4729, 0.3489]]}}, "values": {"formation_energy_eV_per_atom": -1.567, "energy_above_hull_meV_per_atom": 0, "cohesive_energy_eV_per_atom": 3.76, "band_gap_eV": 5.16, "gap_is_direct": true, "least_direct_gap_eV": 5.16, "density_g_per_cm3": 3.83, "volume_Å3_per_atom": 16.05, "magnetic_order": "none", "dimensions_of_bonding": 3, "is_polar": false, "nearest_neighbours_Å": {"O–H": 0.98, "H–Br": 2.38, "Ba–O": 2.8}, "neighbours": {"Ba": "4 O (2 at 2.80 and 2 at 2.90 Å) and 6 Br (2 at 3.40, 2 at 3.51 and 2 at 3.52 Å)", "O": "2 H at 0.98 Å (104° apart) and 2 Ba at 2.80 and 2.90 Å (Ba–O–Ba 102°)", "H1": "1 O at 0.98 Å, facing 1 Br at 2.40 Å (O–H···Br 160°)", "H2": "1 O at 0.98 Å, facing 1 Br at 2.38 Å (O–H···Br 156°)", "Br": "2 H at 2.38 and 2.40 Å (bonded to other atoms) and 3 Ba (1 at 3.40, 1 at 3.51 and 1 at 3.52 Å)"}, "lowest_mixture_of_other_formulas": [{"formula": "BaBr2·H2O", "space_group": "Pnma", "share_of_atoms": 0.667, "formation_energy_eV_per_atom": -1.819, "structure_is_by_analogy": true}, {"formula": "H2O", "space_group": "Cmc2_1", "share_of_atoms": 0.333, "formation_energy_eV_per_atom": -1.045, "structure_is_from": "the Materials Project"}], "energy_above_that_mixture_meV_per_atom": -7}, "measured": ["The measured enthalpy of formation is −1.573 eV per atom, taken here to be of the form with space group C2/c (quoted from Dean, Lange's Handbook of Chemistry, 1979). Measured enthalpies take bromine as liquid, and the calculation as solid.", "A measured enthalpy of formation is usually for about 298 K, and from the elements in their standard states. It includes zero-point motion and the heat that the compound and its elements take up from 0 K, which a calculated formation energy leaves out.", "Measured: density 3.7 g/cm³ (298 K).", "Measured: formation enthalpy -1365.2 kJ/mol for BaBr2(H2O)2 (298 K).", "Measured: formation enthalpy -1356 kJ/mol for BaBr2(H2O)2 (monoclinic).", "Measured: formation enthalpy -1366.1 kJ/mol for BaBr2(H2O)2 (298 K)."], "notes_on_the_results": {"notes": ["Through its 4 O and 6 Br, Ba shares faces with 2 Ba, edges with 2 Ba, and corners with 4 Ba.", "The relaxed crystal is itself among the listed phases, one from the Materials Project, and the Materials Project or the COD lists a sample in its space group.", "No moments survive from a start with parallel spins.", "The band gap is direct, at Γ."]}, "run_times": {"relaxation_and_ground_state": ["r²SCAN single point (18 atoms, 45 k-points, spin-polarised): 12 s on 4 vCPUs (AMD EPYC).", "r²SCAN single point (18 atoms, 144 k-points): 9 s on 16 vCPUs (AMD EPYC).", "r²SCAN relaxation (18 atoms, 45 k-points, 5 steps): 9 s on 16 vCPUs (AMD EPYC).", "r²SCAN single point with band energies (18 atoms, 45 k-points, bands at 77 k-points): 8 s on 16 vCPUs (AMD EPYC).", "r²SCAN single point with band energies (18 atoms, 45 k-points, bands at 5 k-points): 10 s on 4 vCPUs (AMD EPYC).", "Together these used 8.4 vCPU-minutes."]}}